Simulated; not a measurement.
{"formula": "PbBrCl", "space_group": "Pnma", "property": "band gap under pressure", "method": {"name": "r²SCAN+rVV10, from cells of slightly less and more volume with the shape and atoms relaxed, at 0 K", "program": "dft", "known_error": "In our tests of r²SCAN on nine mostly stiff crystals without moments, the gap's dE/d ln V was on average 1.0 eV from the measured one and its dE/dP 7 meV per GPa, though a soft crystal's error per GPa can be many times that."}, "notes": ["The slopes leave out spin–orbit coupling, which can change them.", "The remaining notes are on the crystal's structure and ground state.", "Without spin–orbit coupling, the gap in r²SCAN+rVV10 of a halide of Tl or Pb is typically about 10% too narrow.", "With spin–orbit coupling a gap in r²SCAN+rVV10 is usually too narrow, so it needn't be nearer the real one than the gap without."], "caution": "Some of these results are doubtful; see the notes after them.", "values": {"gap_slope_with_pressure_meV_per_GPa": null, "gap_slope_with_log_volume_eV": null, "least_direct_gap_slope_with_log_volume_eV": -0.85, "hydrostatic_bulk_modulus_GPa": 35.7}, "structure": {"cell": {"a": 7.755, "b": 4.572, "c": 9.179}, "sites": [["Pb", "4c", 0.247, 0.25, 0.1045], ["Br", "4c", 0.4719, 0.25, 0.8318], ["Cl", "4c", 0.3585, 0.25, 0.4318]], "relaxed_in": "r²SCAN+rVV10", "starting_structure": "a calculated one from the Materials Project"}, "ground_state": {"method": "r²SCAN+rVV10", "program": "dft", "energy_above_hull_meV_per_atom": 0, "band_gap_eV": 3.87, "band_gap_with_spin_orbit_eV": 3.18, "magnetic_order": "none"}, "notes_on_the_results": {"notes": ["With 2% less and more volume (steps of 0.02 in ln V), and the shape and atoms relaxed, the pressure changes by +0.77 and −0.66 GPa, which is a bulk modulus of 35.7 GPa. Each 1% of volume changes a by 0.32%, b by 0.33% and c by 0.35%.", "The r²SCAN+rVV10 gap changes by −33 meV when squeezed and by +10 meV when stretched. Those make no single slope. The squeezed side alone gives a dE/d ln V of 1.67 eV and the stretched side 0.50, and neither counts as a result.", "The least direct gap changes by +15 meV when squeezed and by −19 meV when stretched, so its dE/d ln V is −0.85 eV and its dE/dP is 23.7 meV per GPa.", "A slope of under 1 eV in the volume is within the method's error, so even its sign is unsure.", "The remaining notes are on the crystal's structure and ground state.", "Learned potentials relaxed some other structures of this formula and put them higher, and DFT didn't calculate them, so one may still be lower."]}, "run_times": {"this_property": ["r²SCAN+rVV10 relaxation in a fixed cell, 8 runs (12 atoms, 112 k-points): from 9 s (1 step) to 15 s (3 steps) on 16 vCPUs (AMD EPYC), summing to 96 s.", "r²SCAN+rVV10 single point with band energies, 3 runs (12 atoms, 45 k-points, bands at 43 k-points): 6 to 8 s each on 16 vCPUs (AMD EPYC), summing to 22 s.", "Together these used 31 vCPU-minutes."]}}